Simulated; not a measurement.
{"formula": "CdTe", "space_group": "F-43m", "property": "the optical frequencies, with the atoms that move in each", "method": {"name": "lattice dynamics at Γ, starting from the crystal as relaxed in revPBE+D3", "program": "our DFT code", "run_in": "revPBE+D3", "as_run": ["Our DFT code calculated the vibrations at Γ by perturbation theory in revPBE+D3, for the relaxed crystal."], "in_general": "The harmonic frequencies at the zone centre of the primitive cell are calculated in the ground state's own method and magnetic order, for a metal or an insulator. They leave out the longitudinal shift, anharmonicity and the rest of the zone, so they can't show that a crystal is stable. Against 15 or more crystals' measurements, r²SCAN's and HSE06's highest frequency was typically 2 or 3% off, more if soft. Our DFT code gives the force constants, or VASP the forces on displaced atoms, from which our own scripts take them. The scripts impose the crystal's symmetry and the acoustic sum rule, and find the modes."}, "notes": ["Our DFT code calculated the vibrations at Γ by perturbation theory in revPBE+D3, for the relaxed crystal."], "structure": {"cell": {"a": 6.488}, "sites": [["Cd", "4a", 0, 0, 0], ["Te", "4c", 0.25, 0.25, 0.25]], "relaxed_in": "revPBE+D3", "starting_structure": "a measured one from the Crystallography Open Database"}, "values": {"lowest_optical_vibration_at_Γ_in_cm⁻¹": 145, "highest_vibration_at_Γ_without_the_longitudinal_shift_in_cm⁻¹": 145}, "notes_on_the_results": {"notes": ["Optical vibrations at Γ in cm⁻¹: 145 (×3). Its kinetic energy is 53% Cd and 47% Te. In a polar crystal these are the transverse frequencies.", "Each element's frequency in cm⁻¹, if one of its atoms moved in every primitive cell, all in step, with the other atoms held, as a root mean square over sites and directions: Cd 106 and Te 99. The root mean square of all the frequencies at Γ, with the three acoustic ones as zero, is 103 cm⁻¹."]}, "run_times": {"this_calculation": ["Our DFT code, revPBE+D3 DFPT Γ-point phonons with their ground state (2 atoms, 7×7×7 k-mesh): 6 s on 4 vCPUs (Intel Xeon)."]}}